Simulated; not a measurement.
{"material": "AlN with Ca on 16.7% of the cation sites and Si on 16.7% of the cation sites, as a (0001) film at -2% biaxial strain", "wanted": "its permittivity, stiffness and piezoelectric constants", "series": ["AlN with 8 X on cation sites and 8 Si on cation sites, in a cell of 48 formula units, as a film at -2% strain: the element X changes", "AlN with 8 Ca on cation sites and 8 X on cation sites, in a cell of 48 formula units, as a film at -2% strain: the element X changes", "AlN with n Ca on cation sites and n Si on cation sites, in a cell of 48 formula units, as a film at -2% strain: the number n changes", "AlN with 8 Ca on cation sites and 8 Si on cation sites, in a cell of 48 formula units, as a film: the strain changes"], "method": "Plane-wave PAW DFT in our DFT code, at 0 K, in a neutral periodic cell of 48 formula units, Al32Ca8Si8N48, with a smooth cutoff centred at 570 eV (510 in HSE06). Structures were searched with the learned potential PET-MAD, and relaxed on the forces of r²SCAN+rVV10. The cations are in one fixed quasi-random arrangement. The film is a bulk cell with no surfaces, whose plane is held at this strain from the same composition's stress-free wurtzite phase (positive is tensile). Its height is free. Values in r²SCAN, PBEsol and LDA are each relaxed again in that functional, on its own lattice. Gaps are between the last filled and the first empty level on four k-points that include Γ, after a search for lower electronic states, and HSE06's are on the r²SCAN+rVV10 structures. Optical permittivities and Born charges are by perturbation theory, on k-points that our DFT code refines. The ions' harmonic response, the stiffness and the Berry phases are by finite differences on the k-point (¼, ¼, ¼).", "definitions": "Permittivities are relative and at fixed strain, stiffnesses are at fixed field, and piezoelectric constants are the proper ones. All are those of one domain, with no part from moving walls, hopping defects or a change of phase. Axis 3 is c, from a cation to the anion that it bonds along c, and the tensors are averaged about it. d33f = e33/C33 and e31f = e31 − e33·C13/C33 are a clamped film's, kt² = e33²/(e33² + ε₀·ε33·C33), and the sound speed is the longitudinal one at open circuit. Stiffnesses are the slopes of the stress in the strained state, and C13 is that of σ3. The effective polar frequency is that at which one vibration with all the Born charges' strength would give the ions' part of the permittivity. The shifts are means along axis 3, for a field or a strain along it, and linearity is tested only there. Coordinations are Hoppe's effective ones.", "known_errors": ["Mean errors of r²SCAN+rVV10 against measurements at room temperature, with marks that were set beforehand: undoped wurtzites' stiffness, 5% on 15 values (mark 10%); undoped wurtzites' piezoelectric constants, 17% on 6 values (mark 20%); undoped wurtzites' static permittivity, 8% on 5 values (mark 15%); AlScN's stiffness, 5% on 14 values (mark 10%) and 8% on 6 changes with doping (mark 50%); AlScN's piezoelectric constants e, 10% on 11 values (mark 20%) and 22% on 2 changes with doping (mark 50%); AlScN's piezoelectric constants d, 13% on 7 values (mark 30%); d33 in wurtzite alloys other than AlScN, 57% on 4 values (mark 30%), which misses; their gain in d33, 37% on 6 changes with doping (mark 50%); AlN alloys' coupling, 36% on 7 values (mark 30%) and 65% on 2 changes with doping (mark 50%), which misses; AlN alloys' sound speed, 6% on 5 values (mark 7%) and 20% on 3 changes with doping (mark 50%); AlN alloys' static permittivity, 19% on 8 values (mark 20%); wurtzites' optical permittivity, 12% on 11 values (mark 10%) and 37% on 5 changes with doping (mark 50%), which misses.", "For AlN and its alloys alone, the sizes were off by these amounts: static permittivity −35 to +15% (9 values); constants e −13 to +24% (14 values); constants d −22 to +28% (9 values); coupling −4 to +94% (7 values); stiffness −16 to +14% (19 values); optical permittivity −6 to −3% (3 values).", "Most alloys' measured values are films' or resonators', and laboratories differ by up to about half, so that error may not all be the method's. Strained films, GaN's piezoelectric constants and hosts other than AlN, GaN and ZnO weren't checked against measurements.", "Against denser k-meshes, in three alloys, the semilocal permittivities, stiffnesses and e33 moved by 0.2% at most, and the shears' e by under 2%.", "In 8 polar cells VASP, along our DFT code's patterns of shifts, differed on average by 12.6% in the ions' part of ε33, 1.2% in e33 and 0.3% in C33.", "In 12 nitride alloys, the standard deviation between two or three quasi-random arrangements was 0 to 8% in e33, 1 to 12% in d33f and 0 to 5% in ε33."], "doubts": ["Some of these results are doubtful; see the notes after them."], "phases": {"wurtzite": {"static_permittivity_33": {"r²SCAN+rVV10": 10.95, "r²SCAN": 11.78, "PBEsol": 11.43, "LDA": 10.95}, "static_permittivity_11": {"r²SCAN+rVV10": 8.76, "r²SCAN": 8.76, "PBEsol": 9.36, "LDA": 9.19}, "optical_permittivity_33": {"r²SCAN+rVV10": 4.63, "r²SCAN": 4.61, "PBEsol": 5.06, "LDA": 4.98}, "optical_permittivity_11": {"r²SCAN+rVV10": 4.46, "r²SCAN": 4.44, "PBEsol": 4.87, "LDA": 4.8}, "e33_C_per_m2": {"r²SCAN+rVV10": 0.64, "r²SCAN": 0.29, "PBEsol": 0.81, "LDA": 0.96}, "e31_C_per_m2": {"r²SCAN+rVV10": -0.75, "r²SCAN": -0.82, "PBEsol": -0.75, "LDA": -0.75}, "e15_C_per_m2": {"r²SCAN+rVV10": -0.51, "r²SCAN": -0.49, "PBEsol": -0.53, "LDA": -0.56}, "d33f_pm_per_V": {"r²SCAN+rVV10": 1.96, "r²SCAN": 0.93, "PBEsol": 2.6, "LDA": 2.92}, "e31f_C_per_m2": {"r²SCAN+rVV10": -0.96, "r²SCAN": -0.91, "PBEsol": -1.02, "LDA": -1.08}, "thickness_coupling_kt2_percent": {"r²SCAN+rVV10": 1.3, "r²SCAN": 0.3, "PBEsol": 2.0, "LDA": 2.8}, "C33_GPa": {"r²SCAN+rVV10": 329, "r²SCAN": 314, "PBEsol": 311, "LDA": 329}, "C11_GPa": {"r²SCAN+rVV10": 338, "r²SCAN": 337, "PBEsol": 315, "LDA": 330}, "C12_GPa": {"r²SCAN+rVV10": 150, "r²SCAN": 146, "PBEsol": 144, "LDA": 152}, "C13_GPa": {"r²SCAN+rVV10": 105, "r²SCAN": 99, "PBEsol": 104, "LDA": 112}, "C44_GPa": {"r²SCAN+rVV10": 84, "r²SCAN": 85, "PBEsol": 77, "LDA": 80}, "sound_speed_along_c_km_per_s": {"r²SCAN+rVV10": 10.0, "r²SCAN": 9.75, "PBEsol": 9.79, "LDA": 10.0}, "gap_eV": {"r²SCAN+rVV10": 3.05, "r²SCAN": 3.06, "PBEsol": 2.49, "LDA": 2.7, "HSE06": 3.82}, "lattice_constants_A": {"r²SCAN+rVV10": [3.117, 5.146], "r²SCAN": [3.122, 5.154], "PBEsol": [3.124, 5.152], "LDA": [3.099, 5.108]}, "what_explains_them_in_r²SCAN+rVV10": {"c_over_a": 1.651, "mean_u": 0.3775, "least_and_most_buckling_of_a_column_A": [0.24, 0.8], "volume_per_cation_site_A3": 21.65, "density_g_per_cm3": 3.326, "by_element": {"Al": {"coordination": 3.8, "bond_A": 1.877, "bader_charge_e": 2.49, "born_charge_11_33_e": [2.58, 2.7], "shift_against_N_pm_per_MV_per_cm": 0.28, "shift_against_N_pm_per_percent_of_strain": 0.39}, "Ca": {"coordination": 4.0, "bond_A": 2.235, "bader_charge_e": 1.42, "born_charge_11_33_e": [2.22, 2.21], "shift_against_N_pm_per_MV_per_cm": 0.3, "shift_against_N_pm_per_percent_of_strain": 1.98}, "Si": {"coordination": 3.8, "bond_A": 1.76, "bader_charge_e": 3.14, "born_charge_11_33_e": [3.09, 3.19], "shift_against_N_pm_per_MV_per_cm": 0.22, "shift_against_N_pm_per_percent_of_strain": 0.31}, "N": {"coordination": 3.3, "bond_A": 1.854, "bader_charge_e": -2.42, "born_charge_11_33_e": [-2.6, -2.7]}}, "mean_stress_in_the_plane_GPa": -8.0, "effective_polar_frequency_11_33_per_cm": [622, 532], "ions'_part_of_the_permittivity_33": {"linear": 6.31, "between fields of ±1 MV/cm": 6.34}, "with_the_ions_clamped": {"e33_C_per_m2": -0.54, "C33_GPa": 460}, "ions'_part_of_e33_C_per_m2": {"linear": 1.18, "between strains of ±0.5%": 1.14}}}}, "changes": {"from": "AlN with Ca on 16.7% of the cation sites and Si on 16.7% of the cation sites, as a (0001) film at 0% biaxial strain", "the wurtzite phase's static permittivity along c": {"r²SCAN+rVV10": 0.07, "r²SCAN": 0.52, "PBEsol": -0.07, "LDA": -0.13, "methods_agree_on_the_sign": "no"}, "the wurtzite phase's e33, in C/m²": {"r²SCAN+rVV10": -0.4, "r²SCAN": -0.57, "PBEsol": -0.38, "LDA": -0.37, "methods_agree_on_the_sign": "yes"}, "the wurtzite phase's d33 with its plane clamped, in pm/V": {"r²SCAN+rVV10": -1.54, "r²SCAN": -2.02, "PBEsol": -1.71, "LDA": -1.62, "methods_agree_on_the_sign": "yes"}, "the wurtzite phase's thickness coupling kt², in %": {"r²SCAN+rVV10": -2.3, "r²SCAN": -2.2, "PBEsol": -2.8, "LDA": -3.0, "methods_agree_on_the_sign": "yes"}, "the wurtzite phase's C33, in GPa": {"r²SCAN+rVV10": 32, "r²SCAN": 24, "PBEsol": 35, "LDA": 37, "methods_agree_on_the_sign": "yes"}}, "r²SCAN+rVV10_structure_of_the_wurtzite_phase": {"cell_A": [[9.351, 0.0, 0.0], [0.0, 10.797, 0.0], [0.0, 0.0, 10.291]], "fractional_positions": {"Al": "0.9963 0.0005 0.9978; 0.1744 0.2463 0.0023; 0.0015 0.1561 0.2467; 0.9987 0.9987 0.4982; 0.1666 0.2567 0.5018; 0.0008 0.1688 0.7472; 0.1664 0.4205 0.7349; 0.9875 0.6663 0.2526; 0.1627 0.9129 0.2492; 0.9991 0.5015 0.5073; 0.9991 0.6652 0.7465; 0.1505 0.9064 0.7487; 0.3342 0.1581 0.2486; 0.4991 0.4197 0.2487; 0.5011 0.2582 0.4920; 0.3273 0.5015 0.0211; 0.5011 0.7294 0.0029; 0.5084 0.9161 0.2599; 0.5104 0.7495 0.4939; 0.5177 0.9027 0.7471; 0.8422 0.2563 0.9927; 0.6703 0.1676 0.2553; 0.6677 0.0039 0.4999; 0.8376 0.2481 0.4979; 0.6695 0.1767 0.7396; 0.8414 0.4171 0.7442; 0.6718 0.4944 0.0080; 0.8279 0.9166 0.2630; 0.6694 0.4989 0.4964; 0.8302 0.7531 0.5087; 0.6749 0.6624 0.7423; 0.8359 0.9292 0.7422", "Ca": "0.1569 0.4030 0.2503; 0.3335 0.9839 0.9844; 0.3305 0.9983 0.5031; 0.3395 0.1602 0.7455; 0.5104 0.4235 0.7670; 0.3383 0.6947 0.7576; 0.6523 0.0198 0.9946; 0.8202 0.7630 0.9830", "Si": "0.0014 0.4978 0.9982; 0.1613 0.7365 0.0063; 0.1486 0.7482 0.4947; 0.5028 0.2641 0.0129; 0.3330 0.6647 0.2527; 0.3272 0.5000 0.5047; 0.8327 0.4181 0.2471; 0.6696 0.6650 0.2602", "N": "0.9928 0.9899 0.1869; 0.1660 0.2148 0.1767; 0.0031 0.1659 0.4322; 0.1690 0.4283 0.4606; 0.0066 0.0070 0.6800; 0.1469 0.2612 0.6811; 0.0094 0.1694 0.9356; 0.1601 0.4190 0.9582; 0.9664 0.5089 0.1709; 0.1671 0.7384 0.1882; 0.9983 0.6631 0.4377; 0.1391 0.8917 0.4269; 0.0005 0.5034 0.6901; 0.1360 0.7543 0.6590; 0.0247 0.6457 0.9379; 0.1315 0.8788 0.9393; 0.3365 0.9867 0.2154; 0.5070 0.2504 0.1899; 0.3314 0.1959 0.4260; 0.4905 0.4332 0.4368; 0.3320 0.9552 0.7259; 0.5219 0.2500 0.6624; 0.3551 0.1935 0.9587; 0.4955 0.4203 0.9939; 0.3446 0.5167 0.2025; 0.5041 0.7352 0.2036; 0.3185 0.6669 0.4324; 0.5242 0.9051 0.4347; 0.3214 0.5046 0.6687; 0.5365 0.7506 0.6641; 0.3198 0.6648 0.9773; 0.5206 0.8721 0.9235; 0.6702 0.0032 0.2109; 0.8363 0.2636 0.1869; 0.6717 0.1734 0.4347; 0.8405 0.4163 0.4203; 0.6674 0.0083 0.6859; 0.8396 0.2532 0.6841; 0.6597 0.2192 0.9287; 0.8485 0.4245 0.9382; 0.6767 0.5044 0.2021; 0.8173 0.7476 0.2116; 0.6715 0.6607 0.4284; 0.8338 0.9169 0.4482; 0.7009 0.5085 0.6688; 0.8384 0.7554 0.6983; 0.6397 0.6344 0.9211; 0.8435 0.9501 0.9139"}}, "notes_on_the_results": {"doubts": ["The methods disagree widely on the wurtzite phase's d33 with its plane clamped, in pm/V: from 0.93 to 2.92."]}, "run_times": ["one phase's search with PET-MAD, and its r²SCAN+rVV10 relaxations in our DFT code, 2 runs (96 atoms): 177 to 257 s each on 8 vCPUs (AMD EPYC).", "one phase's r²SCAN+rVV10 relaxations in our DFT code as a clamped film, with starts and steps from PET-MAD (96 atoms): 115 s on 8 vCPUs (AMD EPYC).", "r²SCAN+rVV10 relaxations and responses to fields and strains, for 1 phase, in our DFT code (96 atoms): 1,073 s on 16 vCPUs (Intel Xeon).", "the phases relaxed again in r²SCAN, in our DFT code, with steps from PET-MAD (96 atoms): 76 s on 8 vCPUs (Intel Xeon).", "r²SCAN relaxations and responses to fields and strains, for 1 phase, in our DFT code (96 atoms): 1,318 s on 16 vCPUs (Intel Xeon).", "the phases relaxed again in PBEsol, in our DFT code, with steps from PET-MAD (96 atoms): 60 s on 8 vCPUs (Intel Xeon).", "PBEsol relaxations and responses to fields and strains, for 1 phase, in our DFT code (96 atoms): 561 s on 16 vCPUs (Intel Xeon).", "the phases relaxed again in LDA, in our DFT code, with steps from PET-MAD (96 atoms): 63 s on 8 vCPUs (Intel Xeon).", "LDA relaxations and responses to fields and strains, for 1 phase, in our DFT code (96 atoms): 606 s on 16 vCPUs (Intel Xeon).", "HSE06 single points in our DFT code, with a search for lower electronic states (96 atoms): 161 s on 16 vCPUs (Intel Xeon)."]}